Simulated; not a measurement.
{"formula": "Mg9InAl2", "space_group": "P4/mmm", "property": "relaxed structure and formation energy", "method": {"name": "r²SCAN", "program": "dft", "known_error": "On alloys and other crystals with few anions or none in our tests, it missed measured formation enthalpies by 0.05 eV per atom and volumes by 1.5% on average. Its competing phases and elements may have used any of our builds. Put on one zero, their energies agreed within 0.13 meV per atom in nine of ten, but about one magnetic run in fifty ended in another state."}, "notes": ["A learned potential took the relaxation's first steps, and DFT finished it. No distortion of lower symmetry was looked for, except any that an order of spins or orbitals brings, so the crystal may be unstable against one.", "The hull is built from a list of measured and predicted phases of these elements, in the same method. Most of those were relaxed by a learned potential and then loosely by DFT, which in a few left the potential's cell as it was.", "The states at the Fermi level are averaged over about 0.1 eV.", "A label such as Mg1 counts that element's sites, in the structure's order.", "The formation energy is relative to hcp Mg, tetragonal In and fcc Al.", "Our list of phases has no other structure of this formula, so none was compared."], "values": {"formation_energy_eV_per_atom": -0.027, "energy_above_hull_meV_per_atom": 17, "cohesive_energy_eV_per_atom": 2.11, "band_gap_eV": 0.0, "states_at_fermi_level_per_eV_per_atom": 0.4, "unenhanced_sommerfeld_coefficient_mJ_per_K2_per_mol_of_atoms": 0.94, "density_g_per_cm3": 2.53, "volume_Å3_per_atom": 21.18, "magnetic_order": "none", "dimensions_of_bonding": 3, "is_polar": false, "nearest_neighbours_Å": {"Mg–Al": 3.07, "Mg–Mg": 3.07, "Mg–In": 3.1}, "neighbours": {"Mg1": "4 In at 3.10 Å and 8 Mg at 3.17 Å [cuboctahedron]", "Mg2": "8 Mg (4 at 3.08 and 4 at 3.10 Å) and 4 Al at 3.08 Å [cuboctahedron]", "Mg3": "8 Mg (4 at 3.07 and 4 at 3.08 Å) and 4 Al at 3.10 Å [cuboctahedron]", "Mg4": "2 Al at 3.07 Å, 8 Mg (2 at 3.07, 4 at 3.10 and 2 at 3.17 Å) and 2 In at 3.17 Å [cuboctahedron]", "In": "12 Mg (4 at 3.10 and 8 at 3.17 Å) [cuboctahedron]", "Al": "12 Mg (4 at 3.07, 4 at 3.08 and 4 at 3.10 Å) [cuboctahedron]"}, "lowest_mixture_of_other_formulas": [{"formula": "Mg3Al2", "space_group": "P4_132", "share_of_atoms": 0.417, "formation_energy_eV_per_atom": -0.018, "structure_is_from": "OQMD"}, {"formula": "Mg3In", "space_group": "Pm-3m", "share_of_atoms": 0.333, "formation_energy_eV_per_atom": -0.111, "structure_is_from": "the Materials Project"}, {"formula": "Mg", "share_of_atoms": 0.25}], "energy_above_that_mixture_meV_per_atom": 17}, "structure": {"cell": {"a": 4.388, "c": 13.198}, "sites": [["Mg", "1a", 0, 0, 0], ["Mg", "2e", 0, 0.5, 0.5], ["Mg", "2g", 0, 0, 0.336], ["Mg", "4i", 0, 0.5, 0.173], ["In", "1c", 0.5, 0.5, 0], ["Al", "2h", 0.5, 0.5, 0.3357]], "relaxed_in": "r²SCAN", "before_relaxation": {"source": "a calculated one from the Alexandria database", "space_group": "P4/mmm", "cell": {"a": 4.424, "c": 13.232}, "sites": [["Mg", "1a", 0, 0, 0], ["Mg", "2e", 0, 0.5, 0.5], ["Mg", "2g", 0, 0, 0.3368], ["Mg", "4i", 0, 0.5, 0.1741], ["In", "1c", 0.5, 0.5, 0], ["Al", "2h", 0.5, 0.5, 0.3363]]}}, "notes_on_the_results": {"notes": ["The relaxed crystal is itself among the listed phases, one from Alexandria.", "No moments survive from a start with parallel spins."]}, "run_times": {"relaxation_and_ground_state": ["The learned potential PET-MAD, first guess at the structure, which DFT may not use (12 atoms): 12 s on 4 vCPUs (AMD EPYC).", "r²SCAN single point, 3 runs (12 atoms): from 8 s (128 k-points, light settings) to 16 s (36 k-points, spin-polarised) on 4 vCPUs (AMD EPYC), summing to 36 s.", "r²SCAN relaxation, 3 runs (12 atoms): from 7 s (144 k-points, 4 steps) to 10 s (384 k-points, 4 steps) on 16 vCPUs (AMD EPYC), summing to 27 s.", "r²SCAN single point with band energies (12 atoms, 243 k-points, bands at 111 k-points): 6 s on 16 vCPUs (AMD EPYC).", "Together these used 12 vCPU-minutes."]}}